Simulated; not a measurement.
{"series": "Loss of X from Si(NEt2)X3 as a radical, in the gas", "what_changes": "the ligand X", "about": "These values are gathered from the members' own records, and the series may have further members that aren't given here. A pair of members is compared in the methods that have both. The methods disagree on it if two put it in opposite orders, each by more than any stated margin, and it's otherwise too close to tell if one is within that margin. Signs are counted likewise. A percentage is null where the mean size is within the margin. Agreement between methods doesn't show that they're right.", "quantities": [{"quantity": "the reaction's enthalpy at 298 K, in kJ/mol", "methods_and_checks": ["Single points, in Gaussian bases, on PBE0-D3(BJ) structures, with shared vibrational and spin–orbit terms. CCSD(T) is in a triple-zeta basis, with MP2's correction to quadruple zeta. A member may never have been made. The check that follows covers only the members that are marked as within it. On 36 measured main-group bond enthalpies (nearly all to H, halogens or alkyls, and none of them to Ga or In), ωB97M-V is off by a mean of 10 kJ/mol (3.1%), and passes the marks that were set beforehand."], "members": [{"member": "SiH3(NEt2) (X = H)", "note": "It's within the check.", "ωB97M-V": 373.9, "PBE0-D3(BJ)": 350.2, "r²SCAN-D4": 350.5, "ωB97M(2)": 373.4, "CCSD(T)": 372.1}, {"member": "SiMe3(NEt2) (X = Me)", "note": "It's within the check.", "ωB97M-V": 387.9, "PBE0-D3(BJ)": 364.2, "r²SCAN-D4": 346.9, "ωB97M(2)": 384.7, "CCSD(T)": 376.1}, {"member": "SiF3(NEt2) (X = F)", "note": "It's within the check.", "ωB97M-V": 680.4, "PBE0-D3(BJ)": 651.2, "r²SCAN-D4": 659.8, "ωB97M(2)": 675.3, "CCSD(T)": 683.2}, {"member": "SiCl3(NEt2) (X = Cl)", "note": "It's within the check.", "ωB97M-V": 470.5, "PBE0-D3(BJ)": 450.3, "r²SCAN-D4": 447.5, "ωB97M(2)": 465.3, "CCSD(T)": 458.6}, {"member": "Si(NMe2)3(NEt2) (X = NMe2, dimethylamido)", "ωB97M-V": 421.6, "PBE0-D3(BJ)": 389.4, "r²SCAN-D4": 371.1, "ωB97M(2)": 419.0, "CCSD(T)": 416.0}, {"member": "Si(NEt2)(OMe)3 (X = OMe, methoxo)", "ωB97M-V": 514.3, "PBE0-D3(BJ)": 480.8, "r²SCAN-D4": 473.5, "ωB97M(2)": 513.1, "CCSD(T)": 518.0}], "agreement": {"margin": 4.0, "all methods": {"on_each_member's_sign": {"agree": 6, "disagree": 0}, "on_each_pair's_order": {"agree": 14, "disagree": 0, "too_close_to_tell": 1}}, "PBE0-D3(BJ) against ωB97M-V": {"on_each_member's_sign": {"agree": 6, "disagree": 0}, "on_each_pair's_order": {"agree": 15, "disagree": 0}, "mean_difference": -27.1, "mean_absolute_difference_as_percent_of_the_mean_size": 5.7, "mean_absolute_difference_in_changes_between_members_as_percent_of_their_mean_size": 5.0}, "r²SCAN-D4 against ωB97M-V": {"on_each_member's_sign": {"agree": 6, "disagree": 0}, "on_each_pair's_order": {"agree": 14, "disagree": 0, "too_close_to_tell": 1}, "mean_difference": -33.2, "mean_absolute_difference_as_percent_of_the_mean_size": 7.0, "mean_absolute_difference_in_changes_between_members_as_percent_of_their_mean_size": 11.3}, "ωB97M(2) against ωB97M-V": {"on_each_member's_sign": {"agree": 6, "disagree": 0}, "on_each_pair's_order": {"agree": 15, "disagree": 0}, "mean_difference": -2.97, "mean_absolute_difference_as_percent_of_the_mean_size": 0.6, "mean_absolute_difference_in_changes_between_members_as_percent_of_their_mean_size": 1.8}, "CCSD(T) against ωB97M-V": {"on_each_member's_sign": {"agree": 6, "disagree": 0}, "on_each_pair's_order": {"agree": 14, "disagree": 0, "too_close_to_tell": 1}, "mean_difference": -4.1, "mean_absolute_difference_as_percent_of_the_mean_size": 1.3, "mean_absolute_difference_in_changes_between_members_as_percent_of_their_mean_size": 6.4}}}, {"quantity": "the length of the bond that breaks, in Å", "methods_and_checks": ["Relaxed in PBE0-D3(BJ), in the DFT code. On 33 measured gas-phase bond lengths, PBE0-D3(BJ) is off by a mean of 0.009 Å (0.5%), and passes the marks that were set beforehand."], "members": [{"member": "SiH3(NEt2) (X = H)", "PBE0-D3(BJ)": 1.497}, {"member": "SiMe3(NEt2) (X = Me)", "PBE0-D3(BJ)": 1.878}, {"member": "SiF3(NEt2) (X = F)", "PBE0-D3(BJ)": 1.582}, {"member": "SiCl3(NEt2) (X = Cl)", "PBE0-D3(BJ)": 2.049}, {"member": "Si(NMe2)3(NEt2) (X = NMe2, dimethylamido)", "PBE0-D3(BJ)": 1.722}, {"member": "Si(NEt2)(OMe)3 (X = OMe, methoxo)", "PBE0-D3(BJ)": 1.636}]}]}